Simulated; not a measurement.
{"step": "RhO(CH2CHCHCH2)* → Rh(CH2CHCHCH2)* + O*", "face": "Rh(111)", "about": "Part of a network of reactions for the thermal atomic layer deposition of Rh on itself. The slab was cut from the crystal at rev-vdW-DF2's lattice (a = 3.811 Å), and is 6.6 Å thick, with its lowest 50% of atoms held. In rev-vdW-DF2's tests of this slab with Cl, CO and an adatom, a finer k-mesh than the energies' moved an energy of adsorption by up to 0.01 eV (0.6%), a wider cell (where the site was the same) by 0.04 eV (2.1%), and more held layers by 0.06 eV (3.0%), where the percentages are of those energies' mean size. The clean slab has no moment in rev-vdW-DF2, but r²SCAN+rVV10 has a magnetic state that is 3 meV an atom lower, which isn't used.", "method": "Plane-wave PAW DFT in our DFT code. rev-vdW-DF2 made the structures and vibrations, from starts that learned potentials proposed, and r²SCAN+rVV10, optB88-vdW and RPBE are single points on those structures. optB88-vdW is close kin to rev-vdW-DF2, so their agreement shows little, and RPBE has no dispersion, so it binds large fragments too weakly. A star marks what is adsorbed. Each fragment is alone in its cell on a clean face, where a film that grows is crowded and rough. Energies are electronic, with no zero-point energy unless they say so. The slab is Rh64, with its lowest 32 atoms held, in a cell of 1.01 nm² by 25 Å, with a dipole correction. Its k-mesh is 2×2 shifted for structures and 3×3 shifted for energies, which are extrapolated from a Gaussian smearing of 0.2 eV. Each energy had a search for lower electronic states. rev-vdW-DF2's also tested for a magnet, and the other methods have spin only where it found one. Wavenumbers are with the slab held still, so by the reduced mass the stretch of a bond to one of its atoms is too low, by up to about half where that atom is much the lighter. Reactants and products are each at their lowest found, and apart, from runs that aren't among those timed here. Atoms count as bonded within 1.22 times the sum of their covalent radii plus 0.1 Å, and hollows of different stacking aren't told apart.", "search": "The learned potential PET-MAD began 18 scans and 40 guesses with the bonds half made, and refined the lowest, which it also tried at 24 other places. Another learned potential climbed from 32 copies of the lowest tops. DFT tried 4 of the lowest paths, and a lower one may exist. Moves between sites and conformers are taken to be faster than the step. One calculator jumped between all these structures, which is the likely cause of any warning on its trajectory's energy.", "known_errors": ["Against 15 barriers of small molecules on Ru, Rh, Ir and NiAl, derived from measurements (three are those of functionals that match molecular beams, one of them RPBE), the mean absolute error was 0.41 eV (46% of the mean size) in rev-vdW-DF2, 0.50 (55%) in r²SCAN+rVV10, 0.35 (39%) in optB88-vdW and 0.16 (18%) in RPBE. On average rev-vdW-DF2 put the 7 from the gas 0.56 eV (77%) too low, the 5 splittings on the surface 0.29 eV (31%) too low and the 3 recombinations 0.28 eV (22%) too high. In rev-vdW-DF2, 29 differences between them of over 0.2 eV (0.87 on average) were 58% off, and 86% had the right sign. So rev-vdW-DF2 missed our pass mark (0.2 eV and 25%, with differences under 50% off and 85% right in sign). RPBE met it. Trends between faces are barely tested. No measured case had a halogen, a precursor or a large ligand, or was on Mo or a silicide.", "In all 26 whole reactions that were checked against tabulated enthalpies (of metal halides, carbonyls and RuO₄), all four methods put the way from the gaseous precursor to the film too far uphill, by a mean 1.6 to 1.9 eV a molecule (47% to 57% of the mean size). Their spread doesn't show this error, and how it's shared among the steps is unknown.", "A random 162 steps were searched again on PET-MAD alone, about three times as hard and from another seed. In rev-vdW-DF2 its top was over 0.1 eV lower (about 14% of a typical barrier) in 24, and that much higher in 11. Only 10 of the lower ones were converged saddles that lead to the products, and those were at most 0.5 eV lower.", "As a test of the program alone, VASP made r²SCAN+rVV10 single points on the same structures for 1099 steps of smaller fragments without spin. Its barriers differed from our DFT code's by a mean 0.004 eV (0.6% of their mean size), and by at most 0.03."], "outcome": "The top is a saddle that was converged on DFT's forces, with a negative curvature along its mode. DFT relaxations from its two sides gave the structures before and after it. Those could stop at 0.05 eV/Å, so either may be a shelf and no true minimum. It's the highest point of a path of several stages, not all of which DFT followed. This stage only stretches the bond past its limit, and the step then ends over a later saddle, 0.00 eV lower in rev-vdW-DF2.", "top_above_the_reactants_eV": {"rev-vdW-DF2": 0.02, "r²SCAN+rVV10": 0.03, "optB88-vdW": 0.01, "RPBE": -0.05, "range": "0.08 eV, of values near zero (0.02 eV without RPBE)"}, "reaction_energy_eV": {"rev-vdW-DF2": -0.16, "r²SCAN+rVV10": -0.17, "optB88-vdW": -0.17, "RPBE": -0.25, "range": "0.09 eV, 48% of their mean size (0.01 eV without RPBE)", "signs": "agree"}, "rates": {"about": "By transition-state theory, at kT/h over the highest in free energy of the top and the two sides, with no tunnelling, diffusion or count of equivalent paths. Where two fragments meet, a constant is per site, and is to be multiplied by both coverages. The adsorbate's atoms vibrate harmonically on a rigid slab, with imaginary modes and those under 50 cm⁻¹ raised to that, which understates the entropy of what is loosely bound.", "°C": [200, 300, 400], "forward": {"rev-vdW-DF2_zero_point_change_to_the_top_eV": -0.01, "rev-vdW-DF2_prefactor_over_the_top_at_300_°C_per_s": "3.5e+12", "log10_rate_constant_per_s": {"rev-vdW-DF2": [12.4, 12.4, 12.5], "r²SCAN+rVV10": [12.3, 12.4, 12.4], "optB88-vdW": [12.6, 12.6, 12.6], "RPBE": [13.0, 13.1, 13.0], "range": [0.7, 0.7, 0.6], "range_without_RPBE": [0.3, 0.2, 0.2]}}, "backward": {"rev-vdW-DF2_zero_point_change_to_the_top_eV": -0.02, "rev-vdW-DF2_prefactor_over_the_top_at_300_°C_per_s": "2.9e+12", "log10_rate_constant_per_s": {"rev-vdW-DF2": [10.7, 11.0, 11.3], "r²SCAN+rVV10": [10.5, 10.9, 11.1], "optB88-vdW": [10.8, 11.1, 11.4], "RPBE": [10.4, 10.9, 11.2], "range": [0.4, 0.2, 0.3], "range_without_RPBE": [0.3, 0.2, 0.3]}}}, "in_rev-vdW-DF2": {"apart": {"RhO(CH2CHCHCH2)*": "Rh to 3 Rh; C to 1 Rh (×2); O to 2 Rh", "Rh(CH2CHCHCH2)*": "Rh to 3 Rh; C to 1 Rh (×2)", "O*": "O to 3 Rh"}, "along_the_path": {"before": {"eV_against_the_top_on_the_structures_mesh": 0.0, "parting_Rh1–O12_Å": 2.09, "bonded": "Rh to 3 Rh; C to 1 Rh (×2); O to 2 Rh"}, "top": {"eV_against_the_top_on_the_structures_mesh": 0.0, "parting_Rh1–O12_Å": 2.17, "bonded": "Rh to 3 Rh; C to 1 Rh (×2); O to 2 Rh"}, "after": {"eV_against_the_top_on_the_structures_mesh": -0.06, "parting_Rh1–O12_Å": 2.64, "bonded": "Rh to 3 Rh; C to 1 Rh (×2); O to 3 Rh"}}, "at_the_top": {"bonds_to_the_slab_Å": {"Rh1–Rh(s)": [2.45, 2.54, 2.69], "C7–Rh(s)": [2.2], "C9–Rh(s)": [2.17], "O12–Rh(s)": [2.0, 2.02]}, "own_bonds_Å": {"Rh1–C2": 2.11, "Rh1–C5": 2.12, "C2–C5": 1.42, "C5–C7": 1.47, "C7–C9": 1.43, "Rh1–O12": 2.17}, "bader_charge_e": -0.59, "bader_charges_e": {"Rh1": 0.34, "C2": -0.12, "C5": -0.08, "C7": -0.05, "C9": -0.13, "O12": -0.8}, "work_function_eV": {"clean": 5.43, "with_it": 4.67}, "d_band_centre_of_the_bonded_atoms_when_clean_eV": -1.77, "largest_move_of_a_slab_atom_Å": 0.3, "wavenumbers_cm-1": "45 65 78 100 139 168 187 267 320 341 383 412 457 477 518 686 718 835 847 863 896 926 994 1168 1170 1187 1279 1384 1422 1456 2952 2997 3006 3009 3039 3089", "structure_Å": "Rh1 0.00 0.00 2.02; C2 0.67 0.94 3.78; H3 1.73 1.22 3.72; H4 0.40 0.32 4.63; C5 -0.31 1.76 3.16; H6 -1.35 1.69 3.50; C7 0.03 3.02 2.47; H8 1.06 3.35 2.59; C9 -0.97 3.99 2.19; H10 -2.01 3.76 2.47; H11 -0.71 5.06 2.30; O12 1.01 -1.85 1.49; Rh(s) 1.09 0.87 0.00; Rh(s) -1.65 0.79 0.05; Rh(s) -0.33 -1.56 0.04; Rh(s) -0.31 3.16 0.30; Rh(s) 2.42 -1.53 0.08"}}, "notes": ["In RPBE the top lies below the reactants or the products, so the barrier is only the rise to the higher of those."], "doubts": ["Some of these results are doubtful; see the notes after them."], "notes_on_the_results": {"doubts": ["On a rigid slab the saddle has no imaginary mode, so its lowest one is left out of the rates."]}, "run_times": ["a search for a fragment's poses with the learned potential PET-MAD (76 atoms): 511 s on 16 vCPUs (AMD EPYC).", "a search for a step's saddles with the learned potential PET-MAD (76 atoms): 1,029 s on 16 vCPUs (Intel Xeon).", "rev-vdW-DF2 search for a saddle and its ends in our DFT code, with the learned potential PET-MAD choosing the steps, 4 runs (76 atoms): 557 to 756 s each on 16 vCPUs (AMD EPYC, Intel Xeon).", "rev-vdW-DF2 relaxation of a slab in our DFT code (64 atoms): 27 s on 16 vCPUs (AMD EPYC).", "rev-vdW-DF2 single point on a slab in our DFT code, with a search for lower electronic states, 3 runs (64 to 76 atoms): 18 to 860 s each on 16 vCPUs (AMD EPYC, Intel Xeon).", "r²SCAN+rVV10 single point on a slab in our DFT code, with a search for lower electronic states, 2 runs (64 to 76 atoms): 101 to 455 s each on 16 vCPUs (AMD EPYC, Intel Xeon).", "optB88-vdW single point on a slab in our DFT code, with a search for lower electronic states, 2 runs (64 to 76 atoms): 40 to 70 s each on 16 vCPUs (AMD EPYC, Intel Xeon).", "RPBE single point on a slab in our DFT code, with a search for lower electronic states, 2 runs (64 to 76 atoms): 29 to 55 s each on 16 vCPUs (AMD EPYC).", "searches for saddles and their ends with a learned potential, and not DFT (76 atoms): 6 s on one shared H100.", "rev-vdW-DF2 force constants of an adsorbate by finite differences in our DFT code, 2 runs (76 atoms): 521 to 1,950 s each on 16 vCPUs (AMD EPYC, Intel Xeon)."]}